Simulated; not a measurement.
{"material": "amorphous Ti₆₀Ta₄₀ oxide", "nominal_atomic_percent": {"O": 68.75, "Ta": 12.5, "Ti": 18.75}, "how_its_cells_were_made": "The learned potential PET-MAD-S 1.6 cooled 6 melts of about 96 atoms (starting temperature 3900 to 4100 K) at 86 to 90 K/ps, with its pressure corrected to DFT's, to 45% of their starting temperature, and then to 300 K in a few ps. VASP, in r²SCAN+rVV10 without spin, then relaxed each glass's atoms and volume at 0 K. Springs kept the hot anions from pairing. So fast a quench leaves more disorder than a real glass has, and the composition may really crystallise or unmix.", "cell": "Number 1 of 6. One cell's values scatter about the glass's.", "atoms_in_the_cell": {"O": 68, "Ta": 12, "Ti": 19}, "structure": {"method": "A learned potential's quench, last relaxed in r²SCAN+rVV10 by our DFT code.", "cubic_cell_side_angstrom": 10.677, "positions_angstrom": {"O": [[7.33, 1.35, 3.11], [1.37, 3.73, 8.01], [9.52, 7.01, 1.78], [5.25, 3.26, 4.75], [3.03, 7.43, 10.11], [2.74, 3.89, 4.18], [6.62, 4.03, 6.9], [0.05, 3.78, 0.66], [7.87, 9.9, 2.32], [4.0, 7.17, 1.51], [3.67, 1.43, 5.66], [0.94, 2.26, 5.59], [10.14, 0.38, 7.32], [4.36, 1.38, 8.1], [3.5, 2.22, 2.65], [1.64, 5.9, 2.32], [8.0, 2.81, 0.64], [3.88, 3.8, 7.43], [4.88, 9.65, 7.46], [0.4, 6.91, 4.63], [7.79, 10.29, 8.36], [6.58, 1.34, 6.67], [5.05, 10.49, 3.89], [2.36, 9.58, 9.02], [6.81, 6.4, 1.42], [6.55, 7.7, 3.76], [4.01, 6.59, 7.56], [7.99, 8.42, 0.15], [1.23, 6.87, 8.07], [1.8, 5.5, 6.09], [0.79, 6.35, 10.57], [5.49, 1.25, 1.23], [9.77, 5.14, 6.97], [5.37, 10.08, 9.99], [10.63, 9.85, 2.92], [2.48, 9.64, 6.24], [8.12, 3.38, 4.48], [9.19, 0.61, 4.84], [7.49, 9.67, 5.78], [1.37, 0.91, 1.53], [5.63, 7.51, 9.79], [8.89, 8.0, 3.76], [6.17, 3.65, 2.2], [9.43, 7.82, 6.51], [4.2, 2.55, 10.37], [9.59, 0.26, 0.24], [8.65, 5.71, 9.97], [4.48, 5.84, 3.68], [3.41, 10.21, 1.08], [5.71, 8.85, 1.76], [6.61, 7.14, 6.67], [1.93, 1.34, 7.95], [2.16, 0.3, 3.85], [1.14, 8.8, 0.78], [10.25, 8.72, 9.18], [1.9, 2.09, 10.36], [9.03, 2.55, 6.8], [2.83, 4.79, 9.67], [3.74, 4.59, 1.41], [2.95, 8.7, 3.28], [4.42, 8.15, 5.14], [6.05, 4.63, 10.09], [10.25, 2.18, 9.26], [8.98, 4.77, 2.29], [9.75, 1.96, 2.32], [8.33, 5.86, 4.91], [0.01, 4.57, 4.06], [6.61, 1.87, 9.29]], "Ta": [[4.44, 4.02, 3.06], [8.43, 0.54, 6.56], [8.28, 4.23, 6.11], [0.03, 1.89, 0.39], [6.15, 2.85, 0.09], [9.95, 5.5, 0.57], [7.73, 7.99, 2.09], [5.16, 2.65, 6.49], [0.28, 2.22, 7.44], [7.87, 7.89, 5.44], [2.58, 5.45, 7.89], [8.06, 3.06, 2.58]], "Ti": [[2.38, 2.02, 4.53], [3.45, 9.89, 4.65], [6.09, 0.07, 2.47], [1.67, 9.8, 2.19], [2.69, 5.95, 0.74], [1.56, 5.37, 4.13], [1.28, 8.22, 9.75], [4.7, 7.61, 3.22], [5.95, 0.24, 8.6], [3.06, 10.5, 7.67], [4.99, 7.91, 6.83], [4.47, 8.53, 0.15], [0.13, 6.59, 6.56], [6.82, 6.26, 10.32], [9.27, 0.29, 3.08], [2.97, 2.74, 8.94], [9.65, 6.15, 3.59], [8.9, 9.65, 9.82], [3.27, 1.37, 1.01]]}}, "density": {"method": "The volume that VASP's r²SCAN+rVV10 gave after the learned potential's quench.", "known_error": "It was 4% from the measured density (root mean square) in 45 oxide glasses and dense films.", "g_per_cm3": 5.69}, "thermal_conductivity": {"method": "Calculated by the harmonic theory of Allen and Feldman, in r²SCAN+rVV10 without spin, by our plane-wave PAW DFT code. That relaxed the cell's atoms again at its volume, to 0.003 eV/Å, and found its force constants by perturbation theory, at 500 eV and Γ. They were interpolated to 4×4×4 wavevectors, with the long-ranged forces of the Born charges. A mode's diffusivity sums its couplings to the others by the heat flux, and we gave that sum's delta function a Gaussian's standard deviation of 1.2 meV, which is four spacings of the lower half of the modes. The modes have Bose–Einstein statistics, and the structure is frozen at every temperature. Anharmonicity, the long free paths of sound waves, any electrons' heat and a film's interfaces are left out.", "known_error": "It usually reads low, and it failed its check on films. For about 55 bulk oxide glasses at room temperature, it gave a median 0.8 of the measured value, and 0.65 to 1.1 for eight in ten. About a quarter of those were measured as diffusivities, which we multiplied by our own heat capacities. For 19 oxide and nitride films the median was 0.8 too, but that range was 0.5 to 1.6, and it predicted the changes between one laboratory's films no better than assuming none. In–Zn and In–Ga–Zn oxides read 0.45 to 0.75, and no oxide of Hf or Zr could be checked. Other temperatures are nearly unchecked, and the cold values can be much lower still, as Si₃N₄'s was at 100 K.", "at_300_k_w_per_m_k": 0.906, "along_x_y_and_z_at_300_k_w_per_m_k": [0.884, 0.905, 0.928], "by_temperature_w_per_m_k": {"100 K": 0.417, "150 K": 0.597, "200 K": 0.732, "250 K": 0.832, "300 K": 0.906, "400 K": 1.0, "500 K": 1.06, "600 K": 1.09}}, "dielectric_response": {"method": "Perturbation theory in r²SCAN+rVV10 by our DFT code, on a shifted 2×2×2 mesh, with the ions' part from the harmonic modes at Γ. One soft mode can dominate that part in a cell.", "known_error": "These weren't themselves checked against measurements. In 356 oxide cells both constants were a median 2% above those of a method in VASP, whose static constant erred by about 25% against measured oxides. That one was 1.6 to 1.8 times too high for five of nine films with much La or Zr, and only 0.4 to 0.6 of the four highest measured constants, those of Nb₂O₅, SrTa₂O₆, LaLuO₃ and a bismuth borate.", "electronic_dielectric_constant": 5.06, "static_dielectric_constant": 27.2, "mean_born_charges_e": {"O": -2.62, "Ta": 6.73, "Ti": 5.12}}, "run_times": ["r²SCAN+rVV10 relaxation, perturbation theory with a field and Allen–Feldman sums in our DFT code (99 atoms): 559 s on 16 vCPUs (AMD EPYC)."]}